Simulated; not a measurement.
{"formula": "TlBe2(BO3)F2", "space_group": "R32", "property": "surface energy and band edges", "of": {"face": "(0 0 0 1)", "termination": "half a plane of Tl, with F at 1.19 Å beneath it as cut"}, "method": {"name": "r²SCAN on a slab, with HSE06 for the band edges that are marked so", "program": "dft", "known_error": "In our tests on ten faces, ionisation energies were on average 0.4 eV off in HSE06 and 0.8 in r²SCAN, and up to 1.1 and 1.7 too low (MgO), and seven faces' affinities 0.3 and 0.4 eV off on average, and up to 0.9 and 1.2; the surface energy is untested."}, "notes": ["The cut leaves half of one plane on each side, and a face that ends in a whole plane can have very different values.", "The cut breaks 17.6 Tl–F (2.82 Å) bonds per nm², for the two new faces together.", "The slab is bare and stoichiometric. A learned potential (PET-OMat) chose its cut and starting positions, from which r²SCAN relaxed it, with its middle held. A reconstruction may have been missed.", "The remaining notes are on the crystal's structure and ground state.", "The gap in r²SCAN is typically 20 to 30% too narrow, by our tests.", "With spin–orbit coupling a gap in r²SCAN is usually too narrow, so it needn't be nearer the real one than the gap without."], "caution": "Some of these results are doubtful; see the notes after them.", "values": {"surface_energy_J_per_m2": 0.26, "ionisation_energy_eV": 6.17, "electron_affinity_eV": 1.39, "ionisation_energy_hse06_eV": 6.58, "electron_affinity_hse06_eV": 0.99, "gap_at_face_eV": 4.78, "tensile_surface_stress_averaged_over_directions_N_per_m": 0.3, "outer_atoms_move_out_from_slab_middle_A": {"Tl": -0.23}}, "structure": {"cell": {"a": 4.439, "c": 19.669}, "sites": [["Tl", "3a", 0, 0, 0], ["Be", "6c", 0, 0, 0.195], ["B", "3b", 0, 0, 0.5], ["O", "9e", 0.3088, 0, 0.5], ["F", "6c", 0, 0, 0.273]], "relaxed_in": "r²SCAN", "starting_structure": "a measured one from the Crystallography Open Database", "slab": {"atoms": 54, "thickness_A": 19.7, "surface_cell": {"a": 4.44, "b": 7.69, "gamma": 90.0}}}, "ground_state": {"method": "r²SCAN", "program": "dft", "energy_above_hull_meV_per_atom": 0, "magnetic_order": "none"}, "notes_on_the_results": {"notes": ["The surface stress isn't converged with thickness: a thinner slab gives 0.6 N/m.", "The values leave out spin–orbit coupling, which takes the crystal's gap from 4.78 to 4.59 eV, and can move both band edges."]}, "run_times": {"this_property": ["The learned potential PET-OMat, first guess at the structure, which DFT may not use (9 atoms): 12 s on 4 vCPUs (Intel Xeon).", "The learned potential PET-OMat, screening and relaxations of candidate slabs, 3 runs (at most 128 atoms): from 62 s (1 face) to 7.5 min (13 faces) on 16 vCPUs (AMD EPYC), summing to 9.6 min.", "r²SCAN relaxation in a fixed cell, 6 runs (cell with vacuum): from 15 s (54 atoms, 12 k-points, 6 steps) to 79 s (45 atoms, 12 k-points, 7 steps) on 16 vCPUs, summing to 3.0 min.", "r²SCAN single point, 5 runs (15 k-points, cell with vacuum): from 8 s (36 atoms) to 35 s (54 atoms) on 16 vCPUs, summing to 90 s.", "r²SCAN single point, 7 runs: from 15 s (9 atoms, 105 k-points) to 37 s (27 atoms, 15 k-points, cell with vacuum) on 4 vCPUs (Intel Xeon), summing to 2.7 min.", "r²SCAN single point with band energies, 3 runs (15 k-points, bands at 26 k-points, cell with vacuum): from 22 s to 47 s (both of those: 54 atoms) on 16 vCPUs, summing to 1.7 min.", "r²SCAN single point with band energies, 2 runs (9 atoms, bands at 1 k-point): 5 s (49 k-points) and 7 s (108 k-points) on 4 vCPUs (Intel Xeon).", "HSE06 single point with band energies (9 atoms, 49 k-points, bands at 5 k-points): 15 s on 16 vCPUs (Intel Xeon).", "HSE06 single point, 3 runs (6 k-points, cell with vacuum): from 13 s (27 atoms) to 59 s (36 atoms) on 16 vCPUs, summing to 99 s.", "Together these used 4.9 vCPU-hours.", "These runs were for 3 cuts of its faces together."]}}